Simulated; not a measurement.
{"formula": "Al", "space_group": "Fm-3m", "property": "relaxed structure and ground state", "method": {"name": "RPBE", "program": "dft", "in_general": "The crystal is relaxed with density functional theory in a plane-wave PAW code, using RPBE, a GGA functional, with spin. DFT starts from a learned potential's guess (PET-MAD or PET-OMat) where that lies near the starting structure, and from the starting structure too where the guess goes far. A few collinear magnetic orders are tried wherever a moment survives, and the relaxation keeps the starting symmetry unless such an order lowers it. All this is at 0 K, for perfectly ordered crystals, without zero-point energy, spin–orbit coupling, a Hubbard U or long-range dispersion forces."}, "structure": {"cell": {"a": 4.065}, "sites": [["Al", "4a", 0, 0, 0]], "relaxed_in": "RPBE", "starting_structure": "a measured one from the Crystallography Open Database", "before_relaxation": {"space_group": "Fm-3m", "cell": {"a": 4.05}, "sites": [["Al", "4a", 0, 0, 0]]}}, "values": {"volume_Å3_per_atom": 16.8, "density_g_per_cm3": 2.67, "formation_energy_eV_per_atom": 0.0, "band_gap_eV": 0.0, "magnetic_order": "none"}, "measured": ["Measured at 298 K: a = 4.050 Å (Straumanis, Journal of Applied Physics, 1949; COD 9012002). The relaxed volume is 1.1% larger."], "notes_on_the_results": {"notes": ["Relaxed Al: space group Fm-3m, 1 atom in the primitive cell, 16.80 Å³ per atom, 2.67 g/cm³", "Neighbours: Al has 12 Al at 2.87 Å [cuboctahedron].", "Formation energy: 0.000 eV per atom, from fcc Al (space group Fm-3m).", "Magnetism: no moments survive from a start with parallel spins.", "Band gap (RPBE): none, so it is a metal. The density of states at the Fermi level, averaged over about 0.1 eV, is 0.41 per eV per atom."]}, "run_times": {"this_calculation": ["RPBE single point (1 atom, 8×8×8 k-mesh, spin-polarised): 1 s on 4 vCPUs (AMD EPYC).", "RPBE relaxation, 3 runs (1 atom, 4 steps): from 1 s (17×17×17 k-mesh) to 2 s (23×23×23 k-mesh) on 4 vCPUs (AMD EPYC), summing to 5 s.", "RPBE single point with band energies (1 atom, 14×14×14 k-mesh, bands at 376 k-points): 1 s on 4 vCPUs (AMD EPYC).", "Together these used 28 vCPU-seconds."]}}